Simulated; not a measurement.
{"formula": "Rb2CdZn2O4", "space_group": "C2/m", "property": "effective masses", "method": {"name": "r²SCAN without spin–orbit coupling or phonons, as the bare bands' conductivity masses, averaged over each edge's carriers at 300 K", "program": "The DFT code and BoltzTraP2 26.3.1", "known_error": "In our tests against HSE06 with spin–orbit coupling, r²SCAN's mean masses were 8% off for the electrons of 12 semiconductors and 13% off for the holes of nine, which were mostly too light."}, "notes": ["A carrier's mass is the harmonic mean over directions.", "The distance to the next band is the least at one k-point, among the states within 0.1 eV of the edge.", "Values are capped at 50 mₑ. A heavier mass is only rough, and the interpolation's noise can make it far too light.", "Coordinates of k are in the reciprocal axes of the conventional cell.", "The remaining notes are on the crystal's structure and ground state.", "The gap of an oxide of Zn, Cd, In or tetravalent Sn in r²SCAN is often half the real one."], "structure": {"cell": {"a": 13.864, "b": 3.394, "c": 6.435, "beta": 107.38}, "sites": [["Rb", "4i", 0.1257, 0, 0.5286], ["Cd", "2a", 0, 0, 0], ["Zn", "4i", 0.3276, 0, 1.0019], ["O", "4i", 0.2152, 0, 0.1601], ["O", "4i", 0.464, 0, 0.2006]], "relaxed_in": "r²SCAN", "starting_structure": "a calculated one from the Alexandria database"}, "values": {"electron_mass_mₑ": 0.35, "electron_masses_by_direction_mₑ": {"along b": 0.31, "along a": 0.36, "normal to the ab plane": 0.38}, "electron_density_of_states_mass_mₑ": 0.34, "effective_density_of_conduction_states_at_300_K_per_cm3": 5e+18, "conduction_bottom_at": "Γ", "distance_to_the_next_conduction_band_eV": 2.78, "hole_mass_mₑ": 2.1, "hole_masses_by_direction_mₑ": {"along b": 0.72, "at 13° from the normal to the ab plane": "over 50", "at 13° from a": "over 50"}, "hole_density_of_states_mass_mₑ": 6.2, "effective_density_of_valence_states_at_300_K_per_cm3": 3.9e+20, "valence_top_at": "zone-boundary point k = (1, 0, −0.5)", "distance_to_the_next_valence_band_eV": 0.47}, "ground_state": {"method": "r²SCAN", "program": "dft", "energy_above_hull_meV_per_atom": 13, "magnetic_order": "none"}, "notes_on_the_results": {"notes": ["Holes, whose edge lies at the zone-boundary point k = (1, 0, −0.5): 0.72 mₑ along b, 58 at 13° from the normal to the ab plane and 100 at 13° from a, with a harmonic mean of 2.13. Their density-of-states mass, with all bands and valleys, is 6.21 mₑ. At the edge's own wavevector, the next band lies 0.54 eV lower. Among the states within 0.1 eV of the edge, that vertical distance falls to about 0.47 eV."]}, "run_times": {"this_property": ["r²SCAN single point with band energies (9 atoms, 80 k-points, bands at 112 k-points): 12 s on 4 vCPUs (Intel Xeon).", "r²SCAN single point with band energies, 4 runs (9 atoms, 80 k-points): from 9 s (bands at 253 k-points) to 21 s (bands at 256 k-points) on 16 vCPUs, summing to 60 s.", "BoltzTraP2, band interpolation and Boltzmann transport (9 atoms, 2 bands, 581 irreducible k-points): 9 s on 4 vCPUs (Intel Xeon).", "Together these used 17 vCPU-minutes."]}}